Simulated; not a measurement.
{"step": "cyclo[CH(SiCl3)CHCHCHCH]* → cyclo[CH(SiCl2)CHCHCHCH]* + Cl*", "face": "Mo₃Si(110)", "about": "Part of a network of reactions for the thermal atomic layer deposition of Mo3Si on itself. The slab was cut from the crystal at rev-vdW-DF2's lattice (a = 4.891 Å), and is 6.7 Å thick, with its lowest 44% of atoms held and Si outermost. In rev-vdW-DF2 it had the lowest surface energy of 15 endings of 5 low-index faces that aren't polar, each in its smallest cell, at chemical potentials midway between those of the film's equilibria with its two neighbouring solids. In rev-vdW-DF2's tests of this slab with Cl, CO and an adatom, a finer k-mesh than the energies' moved an energy of adsorption by up to 0.008 eV (0.5%), a wider cell (where the site was the same) by 0.005 eV (0.3%), and more held layers by 0.05 eV (3.1%), where the percentages are of those energies' mean size.", "method": "Plane-wave PAW DFT in our DFT code. rev-vdW-DF2 made the structures and vibrations, from starts that learned potentials proposed, and r²SCAN+rVV10, optB88-vdW and RPBE are single points on those structures. optB88-vdW is close kin to rev-vdW-DF2, so their agreement shows little, and RPBE has no dispersion, so it binds large fragments too weakly. A star marks what is adsorbed. Each fragment is alone in its cell on a clean face, where a film that grows is crowded and rough. Energies are electronic, with no zero-point energy unless they say so. The slab is Mo48Si24, with its lowest 32 atoms held, in a cell of 1.35 nm² by 27.5 Å, with a dipole correction. Its k-mesh is 2×2 shifted for structures and 3×3 shifted for energies, which are extrapolated from a Gaussian smearing of 0.2 eV. Each energy had a search for lower electronic states. rev-vdW-DF2's also tested for a magnet, and the other methods have spin only where it found one. Wavenumbers are with the slab held still, so by the reduced mass the stretch of a bond to one of its atoms is too low, by up to about half where that atom is much the lighter. Reactants and products are each at their lowest found, and apart, from runs that aren't among those timed here. For a metal complex that any cycle doses, a whole silane, H2, O2, O3 and N2O, that is only among the forms in which it lands from the gas. Free molecules and solids were relaxed in rev-vdW-DF2 too, in cells and meshes of their own, and each method has one cutoff for them and the slab. Atoms count as bonded within 1.22 times the sum of their covalent radii plus 0.1 Å, and hollows of different stacking aren't told apart.", "search": "The learned potential PET-MAD began 18 scans and 40 guesses with the bonds half made, and refined the lowest, which it also tried at 24 other places. Another learned potential climbed from 32 copies of the lowest tops. DFT tried 3 of the lowest paths, and a lower one may exist. Moves between sites and conformers are taken to be faster than the step. One calculator jumped between all these structures, which is the likely cause of any warning on its trajectory's energy.", "known_errors": ["Against 15 barriers of small molecules on Ru, Rh, Ir and NiAl, derived from measurements (three are those of functionals that match molecular beams, one of them RPBE), the mean absolute error was 0.41 eV (46% of the mean size) in rev-vdW-DF2, 0.50 (55%) in r²SCAN+rVV10, 0.35 (39%) in optB88-vdW and 0.16 (18%) in RPBE. On average rev-vdW-DF2 put the 7 from the gas 0.56 eV (77%) too low, the 5 splittings on the surface 0.29 eV (31%) too low and the 3 recombinations 0.28 eV (22%) too high. In rev-vdW-DF2, 29 differences between them of over 0.2 eV (0.87 on average) were 58% off, and 86% had the right sign. So rev-vdW-DF2 missed our pass mark (0.2 eV and 25%, with differences under 50% off and 85% right in sign). RPBE met it. Trends between faces are barely tested. No measured case had a halogen, a precursor or a large ligand, or was on Mo or a silicide.", "A random 162 steps were searched again on PET-MAD alone, about three times as hard and from another seed. In rev-vdW-DF2 its top was over 0.1 eV lower (about 14% of a typical barrier) in 24, and that much higher in 11. Only 10 of the lower ones were converged saddles that lead to the products, and those were at most 0.5 eV lower.", "As a test of the program alone, VASP made r²SCAN+rVV10 single points on the same structures for 1099 steps of smaller fragments without spin. Its barriers differed from our DFT code's by a mean 0.004 eV (0.6% of their mean size), and by at most 0.03."], "outcome": "The top is a saddle that was converged on DFT's forces, with a negative curvature along its mode. DFT relaxations from its two sides gave the structures before and after it. Those could stop at 0.05 eV/Å, so either may be a shelf and no true minimum. It's the highest point of a path of several stages, not all of which DFT followed. The reactants are still whole on both sides of this saddle, so it only changes how they're bound. A further search went on from there towards the products, and its top lies 1.05 eV lower in rev-vdW-DF2.", "top_above_the_reactants_eV": {"r²SCAN+rVV10": 0.7, "optB88-vdW": 0.67, "RPBE": 0.56}, "top_above_the_free_molecule_eV": {"r²SCAN+rVV10": -0.12, "optB88-vdW": -0.22, "RPBE": 1.02, "signs": "differ, but only by RPBE's"}, "reaction_energy_eV": {"rev-vdW-DF2": -1.55, "r²SCAN+rVV10": -1.51, "optB88-vdW": -1.39, "RPBE": -0.9, "range": "0.65 eV, 49% of their mean size (0.16 eV without RPBE)", "signs": "agree"}, "rates": {"about": "By transition-state theory, at kT/h over the highest in free energy of the top and the two sides, with no tunnelling, diffusion or count of equivalent paths. Where two fragments meet, a constant is per site, and is to be multiplied by both coverages. The adsorbate's atoms vibrate harmonically on a rigid slab, with imaginary modes and those under 50 cm⁻¹ raised to that, which understates the entropy of what is loosely bound.", "°C": [200, 300, 400], "forward": {"rev-vdW-DF2_zero_point_change_to_the_top_eV": 0.01, "rev-vdW-DF2_prefactor_over_the_top_at_300_°C_per_s": "1.5e+13", "log10_rate_constant_per_s": {"rev-vdW-DF2": [6.1, 7.3, 8.3], "r²SCAN+rVV10": [5.6, 7.0, 7.9], "optB88-vdW": [5.9, 7.2, 8.2], "RPBE": [7.1, 8.2, 9.0], "range": [1.5, 1.2, 1.1], "range_without_RPBE": [0.5, 0.3, 0.4]}}, "backward": {"rev-vdW-DF2_zero_point_change_to_the_top_eV": 0.05, "rev-vdW-DF2_prefactor_over_the_top_at_300_°C_per_s": "1.5e+14", "log10_rate_constant_per_s": {"rev-vdW-DF2": [-9.9, -5.7, -2.7], "r²SCAN+rVV10": [-10.0, -5.7, -2.7], "optB88-vdW": [-8.4, -4.4, -1.6], "RPBE": [-1.9, 0.9, 2.9], "range": [8.1, 6.6, 5.6], "range_without_RPBE": [1.6, 1.3, 1.1]}}, "from_the_gas": {"about": "Of an ideal gas that is trapped at every collision, and then either leaves or takes this step, on 15 sites a nm².", "collisions_per_site_and_s_at_10_Pa": [5700.0, 5200.0, 4800.0], "log10_chance_per_collision": {"rev-vdW-DF2": [-4.0, -4.1, -4.2], "r²SCAN+rVV10": [-4.5, -4.5, -4.5], "optB88-vdW": [-3.4, -3.7, -3.8], "RPBE": [-16.6, -14.6, -13.1], "range": [13.2, 10.9, 9.3], "range_without_RPBE": [1.1, 0.8, 0.7]}}}, "in_rev-vdW-DF2": {"apart": {"cyclo[CH(SiCl3)CHCHCHCH]*": "C to 1 Si; C to 1 Mo", "Cl*": "Cl to 1 Mo and 1 Si", "cyclo[CH(SiCl2)CHCHCHCH]*": "Si to 1 Mo; C to 1 Mo (×2); C to 1 Mo and 1 Si; C to 1 Si"}, "along_the_path": {"before": {"eV_against_the_top_on_the_structures_mesh": -0.29, "parting_Si2–Cl3_Å": 2.07, "bonded": "no bond to the slab"}, "top": {"eV_against_the_top_on_the_structures_mesh": 0.0, "parting_Si2–Cl3_Å": 2.18, "bonded": "Cl to 1 Mo (×2)"}, "after": {"eV_against_the_top_on_the_structures_mesh": -1.25, "parting_Si2–Cl3_Å": 2.45, "bonded": "Cl to 1 Mo (×3); Si to 1 Si"}}, "at_the_top": {"bonds_to_the_slab_Å": {"Cl1–Mo(s)": [2.73], "Cl3–Mo(s)": [2.65]}, "own_bonds_Å": {"Cl1–Si2": 2.15, "Si2–Cl3": 2.18, "Si2–Cl4": 2.08, "Si2–C5": 1.91, "C5–C7": 1.49, "C7–C9": 1.36, "C9–C11": 1.45, "C5–C13": 1.49, "C11–C13": 1.36}, "bader_charge_e": -0.25, "bader_charges_e": {"Cl1": -0.72, "Si2": 2.48, "Cl3": -0.71, "Cl4": -0.72, "C5": -0.63, "C7": -0.06, "C9": -0.03, "C11": -0.02, "C13": -0.06}, "work_function_eV": {"clean": 4.7, "with_it": 4.34}, "d_band_centre_of_the_bonded_atoms_when_clean_eV": -0.28, "largest_move_of_a_slab_atom_Å": 0.11, "wavenumbers_cm-1": "103i 30 32 46 66 76 95 106 118 134 164 179 203 253 276 421 437 507 554 677 695 756 808 823 904 919 948 981 986 1017 1081 1107 1186 1276 1371 1460 1558 2959 3110 3121 3138 3143", "structure_Å": "Cl1 0.00 0.00 2.24; Si2 1.59 1.32 2.84; Cl3 3.51 0.60 2.09; Cl4 1.09 3.33 3.04; C5 1.80 0.70 4.63; H6 2.02 -0.38 4.51; C7 0.59 1.02 5.43; H8 -0.40 0.60 5.25; C9 0.92 1.93 6.38; H10 0.24 2.39 7.10; C11 2.34 2.23 6.29; H12 2.88 2.93 6.93; C13 2.89 1.49 5.29; H14 3.93 1.48 4.97; Mo(s) 0.09 0.05 -0.49; Mo(s) 3.25 0.27 -0.52"}}, "notes": ["cyclo[CH(SiCl3)CHCHCHCH]* is taken as it lands from the gas, with no full bond from its Si to the slab. A form with one may be much lower, and may be the one in which it lands on another face.", "In RPBE the reactant lies above the free molecule at this structure, so that method's rates here mean little."], "run_times": ["a search for a fragment's poses with the learned potential PET-MAD (86 atoms): 734 s on 16 vCPUs (AMD EPYC).", "a search for a step's saddles with the learned potential PET-MAD, 2 runs (86 atoms): 1,070 to 2,551 s each on 16 vCPUs (AMD EPYC).", "rev-vdW-DF2 search for a saddle and its ends in our DFT code, with the learned potential PET-MAD choosing the steps, 3 runs (86 atoms): 648 to 1,715 s each on 16 vCPUs (AMD EPYC, Intel Xeon).", "rev-vdW-DF2 relaxation of a slab in our DFT code (72 atoms): 31 s on 16 vCPUs (AMD EPYC).", "rev-vdW-DF2 single point on a slab in our DFT code, with a search for lower electronic states, 3 runs (72 to 86 atoms): 31 to 477 s each on 16 vCPUs (AMD EPYC).", "r²SCAN+rVV10 single point on a slab in our DFT code, with a search for lower electronic states, 2 runs (72 to 86 atoms): 218 to 450 s each on 16 vCPUs (AMD EPYC, Intel Xeon).", "optB88-vdW single point on a slab in our DFT code, with a search for lower electronic states, 2 runs (72 to 86 atoms): 66 to 76 s each on 16 vCPUs (AMD EPYC).", "RPBE single point on a slab in our DFT code, with a search for lower electronic states, 2 runs (72 to 86 atoms): 62 to 121 s each on 16 vCPUs (AMD EPYC, Intel Xeon).", "searches for saddles and their ends with a learned potential, and not DFT (86 atoms): 31 s on one shared H100.", "rev-vdW-DF2 force constants of an adsorbate by finite differences in our DFT code, 3 runs (86 atoms): 788 to 2,332 s each on 16 vCPUs (Intel Xeon)."]}